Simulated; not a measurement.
{"formula": "LiRu2B2", "space_group": "P4/mbm", "property": "electric field gradients and quadrupole couplings", "method": {"name": "r²SCAN", "program": "dft", "known_error": "In our tests on 74 crystals, 83 quadrupole couplings of various elements lay typically 10% from the measured ones, and within 25% four times in five, though small ones can be far off."}, "notes": ["The gradients are for atoms at rest. Vzz is the tensor's principal value of largest size. A coupling is the size of eQVzz/h, for the isotope's tabulated quadrupole moment Q (Stone, IAEA, INDC(NDS)-0833, 2021)."], "caution": "Some of these results are doubtful; see the notes after them.", "values": {"sites": {"Li": {"Vzz_1e21_V_per_m2": -0.09, "asymmetry": 0.0, "isotope": "7Li", "quadrupole_coupling_size_MHz": 0.083, "highest_NQR_line_MHz": 0.041}, "Ru": {"Vzz_1e21_V_per_m2": 2.08, "asymmetry": 0.69, "isotope": "101Ru", "quadrupole_coupling_size_MHz": 23.1, "highest_NQR_line_MHz": 6.43}, "B": {"Vzz_1e21_V_per_m2": -0.01}}}, "structure": {"cell": {"a": 5.774, "c": 2.87}, "sites": [["Li", "2a", 0, 0, 0], ["Ru", "4h", 0.1708, 0.6708, 0.5], ["B", "4g", 0.3816, 0.8816, 0]], "relaxed_in": "r²SCAN", "starting_structure": "a calculated one from the Open Quantum Materials Database"}, "ground_state": {"method": "r²SCAN", "program": "dft", "energy_above_hull_meV_per_atom": 0, "magnetic_order": "none"}, "notes_on_the_results": {"notes": ["By Löwdin's projections, B's p orbital along the axis of Vzz holds 0.88 electrons, and the two across it 0.84 each on average. These counts move charge from anions to cations, so they compare only between sites with like neighbours, and to about 0.03 electron. In our tests an imbalance of under 0.2 electron followed the gradient poorly.", "At Li and Ru, a coarser mesh of k-points may change the gradient by up to a quarter, or by 0.04 × 10²¹ V/m² where it is small.", "At B the asymmetry comes out as 0.65, with Vzz at right angles to c, and 11B's coupling and highest NQR line as 0.0093 and 0.005 MHz. Only Vzz is given as a value, and it shows only that the gradient is near zero, since in a metal so small a one may be mostly the k-mesh's noise."]}, "run_times": {"this_property": ["r²SCAN single point with electric field gradients (10 atoms, 4,032 k-points): 18 s on 16 vCPUs (Intel Xeon).", "r²SCAN single point with electric field gradients (10 atoms, 1,944 k-points): 29 s on 4 vCPUs (Intel Xeon).", "r²SCAN single point (10 atoms, 900 k-points): 25 s on 4 vCPUs (Intel Xeon).", "Together these used 8.4 vCPU-minutes."]}}